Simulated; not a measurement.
{"material": "amorphous Ti₈₄Te₁₆ oxide", "family": "optical oxide films and glasses", "design": {"base": "Ti", "second": "Te", "second_percent": 16, "third": null, "third_percent": 0, "fourth": null, "fourth_percent": 0}, "nominal_atomic_percent": {"O": 66.67, "Te": 5.33, "Ti": 28.0}, "method": "One cell of this glass, which learned potentials quenched from the melt and DFT then relaxed. One cell's values scatter about the glass's. Springs kept the hot anions from pairing. So fast a quench leaves more disorder than a real glass has, and the composition may really crystallise or unmix. VASP then calculated the cells in r²SCAN+rVV10 at one k-point, without spin. A learned potential proposes how the ions follow a strain or a field, and directions in which it slides are pinned. That can leave one cell's modulus a fifth too high. The moduli are Voigt's averages, an upper bound. Neighbours are counted within 1.32 times the cation's usual distance to its three nearest anions, and their means are over the cations. The mean bond length averages each kind of bond's median. The formation energy is from the elements' crystals and molecules, with no correction. The electrons' responses are plain r²SCAN's. The spectrum is of independent electrons on a finer mesh, with the empty bands raised by HSE06's shift. Tauc's line is fitted where α is 30,000 to 200,000 per cm, and no gap is given where it ends well below the cells' lowest transitions. The index is at 633 nm, from ε∞ in a finite field, with that spectrum's dispersion.", "check_against_measurements": {"summary": "Against measurements on dense films and bulk glasses of oxides and oxynitrides, this method's mean error, and its root-mean-square error in a change, were: density 1% low and 5% (45 cases); Young's modulus 18% low and 21% (29 cases); index 1% high and 3% (34 cases); dielectric constant κ 3% low and 37% (76 cases); Tauc gap 13% low and 23% (31 cases, and 1 with no value). Over amorphous materials of all sorts, they were 1% high and 2% for 50 bond lengths, and 1% high and 13% for 53 coordination numbers. No formation energy or thermal conductivity was compared.", "properties": {"density": {"bar": "met", "least_change_taken_as_resolved": "12%"}, "Young's modulus": {"bar": "missed, with an error in a change of 21% (23% among films), against a bar of 11% and 64% for predicting no change", "least_change_taken_as_resolved": "26%"}, "refractive index": {"bar": "missed, with an error in a change of 4.1% among films, against a bar of 3.5% and 19% for predicting no change", "least_change_taken_as_resolved": "7%"}, "dielectric constant κ": {"bar": "missed, with an error in a change of 37% (45% among films), against a bar of 15% and 90% for predicting no change", "least_change_taken_as_resolved": "57%"}, "Tauc gap": {"bar": "missed, with an error in a change of 23%, against a bar of 9% and 39% for predicting no change", "least_change_taken_as_resolved": "26%"}, "mean bond length": {"bar": "missed, with an error in a change of 2.7% among films, against a bar of 2% and 22% for predicting no change", "least_change_taken_as_resolved": "4%"}, "mean coordination number": {"bar": "missed, with an error in a change of 13% (15% among films), against a bar of 10% and 69% for predicting no change", "least_change_taken_as_resolved": "17%"}}}, "atoms_in_the_cell": {"O": 66, "Te": 5, "Ti": 28}, "density_g_per_cm3": 4.184, "youngs_modulus_gpa": 102.824, "mean_coordination": 5.485, "mean_bond_length_angstrom": 1.941, "formation_energy_ev_per_atom": -2.936, "static_dielectric_constant": 26.959, "refractive_index": 2.361, "tauc_gap_ev": 3.797, "bulk_modulus_gpa": 81.253, "shear_modulus_gpa": 39.882, "electronic_dielectric_constant": 5.227, "hse06_gap_between_levels_at_gamma_ev": 3.855, "failures": [], "structure_from_the_learned_potential": {"cubic_cell_side_angstrom": 10.644, "positions_angstrom": {"O": [[2.642, 9.591, 0.786], [4.477, 6.224, 4.609], [2.568, 1.481, 1.973], [9.864, 7.579, 5.226], [1.8, 0.615, 10.064], [10.166, 10.459, 0.464], [1.531, 9.784, 2.868], [8.958, 6.818, 9.609], [8.901, 8.53, 1.326], [2.961, 6.879, 0.458], [8.162, 6.096, 1.845], [4.888, 8.722, 10.294], [8.389, 2.685, 7.146], [10.209, 0.767, 8.053], [3.341, 3.14, 6.421], [1.872, 5.278, 5.236], [6.213, 4.506, 3.41], [4.664, 0.507, 5.95], [5.996, 2.986, 1.367], [0.063, 8.514, 7.928], [5.637, 2.428, 7.61], [8.276, 9.058, 6.621], [10.206, 4.954, 0.274], [4.791, 8.224, 6.418], [10.34, 0.819, 2.668], [1.269, 3.17, 8.495], [6.875, 6.982, 4.796], [1.744, 8.771, 5.852], [5.885, 7.984, 2.395], [3.87, 9.449, 4.376], [1.27, 6.153, 9.101], [2.259, 1.276, 4.581], [8.088, 4.464, 5.085], [7.007, 10.075, 1.125], [2.799, 8.268, 8.087], [9.189, 9.37, 3.644], [7.36, 1.001, 3.064], [2.32, 0.341, 7.174], [0.634, 2.449, 0.832], [7.13, 5.106, 8.486], [8.407, 1.458, 0.807], [4.455, 10.045, 8.247], [0.817, 3.093, 3.52], [0.082, 10.513, 5.41], [1.262, 7.342, 3.503], [9.546, 2.71, 9.514], [4.847, 0.671, 0.327], [6.715, 7.913, 8.437], [9.835, 4.71, 7.783], [7.886, 4.065, 0.056], [2.614, 3.978, 0.272], [1.72, 5.249, 2.189], [6.459, 2.181, 5.094], [0.557, 2.695, 6.02], [8.605, 9.619, 9.346], [4.858, 0.815, 2.941], [3.23, 3.895, 3.585], [3.55, 7.447, 2.864], [9.11, 1.868, 4.789], [5.824, 5.652, 0.428], [7.341, 1.114, 9.107], [4.565, 6.206, 8.593], [8.588, 3.538, 2.419], [3.605, 1.843, 9.101], [0.612, 7.297, 0.982], [6.537, 9.438, 4.512]], "Te": [[1.396, 7.135, 7.492], [7.119, 1.339, 7.207], [6.283, 5.188, 5.193], [5.492, 4.776, 9.4], [6.496, 8.287, 0.646]], "Ti": [[4.961, 8.079, 8.335], [7.001, 4.692, 1.644], [2.705, 5.888, 3.71], [8.852, 10.349, 1.975], [0.653, 10.27, 7.115], [0.128, 1.469, 4.341], [6.194, 1.278, 1.472], [9.036, 0.838, 9.732], [3.022, 0.282, 3.382], [2.027, 2.508, 9.878], [3.528, 9.549, 6.37], [1.666, 5.726, 0.206], [10.232, 2.919, 7.608], [9.461, 6.904, 0.826], [8.567, 8.303, 8.304], [2.078, 3.392, 2.195], [5.933, 0.515, 4.373], [0.411, 8.645, 4.4], [7.887, 2.919, 4.08], [8.203, 8.417, 4.96], [2.066, 3.475, 5.161], [3.698, 10.501, 9.975], [5.067, 7.961, 4.07], [2.213, 8.054, 1.733], [9.477, 3.177, 0.83], [1.128, 0.358, 1.192], [8.862, 4.937, 9.275], [3.928, 1.697, 7.276]]}}, "structure_relaxed_by_dft": {"cubic_cell_side_angstrom": 10.639, "positions_angstrom": {"O": [[2.634, 9.591, 0.759], [4.447, 6.228, 4.637], [2.559, 1.481, 1.971], [9.873, 7.557, 5.213], [1.798, 0.631, 10.056], [10.166, 10.473, 0.447], [1.563, 9.781, 2.858], [8.958, 6.831, 9.611], [8.939, 8.539, 1.362], [2.966, 6.876, 0.445], [8.147, 6.096, 1.831], [4.891, 8.717, 10.296], [8.377, 2.652, 7.144], [10.202, 0.763, 8.045], [3.309, 3.158, 6.422], [1.834, 5.281, 5.214], [6.176, 4.561, 3.403], [4.64, 0.514, 5.927], [6.015, 2.975, 1.369], [0.083, 8.492, 7.922], [5.63, 2.431, 7.579], [8.323, 9.065, 6.615], [10.192, 4.97, 0.269], [4.788, 8.218, 6.419], [10.343, 0.8, 2.667], [1.263, 3.158, 8.47], [6.866, 6.961, 4.815], [1.76, 8.759, 5.855], [5.919, 8.056, 2.42], [3.87, 9.433, 4.373], [1.25, 6.164, 9.101], [2.258, 1.281, 4.58], [8.058, 4.458, 5.08], [7.025, 10.06, 1.059], [2.799, 8.279, 8.11], [9.173, 9.381, 3.684], [7.37, 0.949, 3.042], [2.319, 0.328, 7.187], [0.631, 2.469, 0.833], [7.119, 5.116, 8.51], [8.403, 1.46, 0.815], [4.475, 10.045, 8.235], [0.81, 3.084, 3.528], [0.107, 10.497, 5.409], [1.292, 7.359, 3.497], [9.564, 2.684, 9.522], [4.834, 0.678, 0.324], [6.723, 7.915, 8.421], [9.822, 4.703, 7.797], [7.894, 4.045, 0.062], [2.609, 3.985, 0.264], [1.704, 5.248, 2.186], [6.438, 2.185, 5.051], [0.534, 2.68, 6.012], [8.617, 9.613, 9.332], [4.867, 0.786, 2.922], [3.214, 3.899, 3.583], [3.582, 7.428, 2.835], [9.093, 1.836, 4.784], [5.82, 5.636, 0.415], [7.325, 1.119, 9.126], [4.567, 6.206, 8.59], [8.57, 3.543, 2.426], [3.604, 1.841, 9.081], [0.622, 7.297, 0.983], [6.535, 9.431, 4.559]], "Te": [[1.422, 7.13, 7.495], [7.098, 1.318, 7.245], [6.26, 5.177, 5.197], [5.481, 4.772, 9.388], [6.479, 8.278, 0.652]], "Ti": [[4.96, 8.073, 8.335], [6.979, 4.686, 1.653], [2.709, 5.893, 3.714], [8.847, 10.346, 1.991], [0.648, 10.252, 7.125], [0.13, 1.463, 4.35], [6.201, 1.254, 1.445], [9.048, 0.821, 9.735], [3.028, 0.289, 3.377], [2.034, 2.518, 9.859], [3.528, 9.543, 6.367], [1.661, 5.734, 0.199], [10.213, 2.905, 7.606], [9.459, 6.909, 0.833], [8.565, 8.293, 8.294], [2.054, 3.41, 2.175], [5.941, 0.515, 4.362], [0.411, 8.639, 4.409], [7.888, 2.909, 4.089], [8.191, 8.406, 4.962], [2.045, 3.482, 5.145], [3.692, 10.496, 9.953], [5.055, 7.959, 4.08], [2.224, 8.057, 1.725], [9.457, 3.166, 0.839], [1.137, 0.358, 1.191], [8.865, 4.947, 9.293], [3.907, 1.707, 7.251]]}}, "run_times": ["melt and quench on the learned potential PET-MAD-S 1.6 (with VASP's single points, to correct its pressure), 6 runs (99 to 102 atoms): 6,008 to 6,416 s each on 4 vCPUs (AMD EPYC).", "r²SCAN+rVV10 relaxation in VASP, 6 runs (99 to 102 atoms): 1,120 to 1,719 s each on 16 vCPUs (AMD EPYC, Intel Xeon).", "r²SCAN response to a field in VASP, 4 runs (99 to 102 atoms): 1,693 to 2,432 s each on 16 vCPUs (AMD EPYC).", "r²SCAN+rVV10 force constants in VASP, 4 runs (99 to 102 atoms): 507 to 898 s each on 16 vCPUs (AMD EPYC).", "r²SCAN+rVV10 elastic constants in VASP, 6 runs (99 to 102 atoms): 901 to 1,872 s each on 16 vCPUs (AMD EPYC).", "HSE06 levels in VASP, 4 runs (99 to 102 atoms): 184 to 303 s each on 16 vCPUs (AMD EPYC, Intel Xeon).", "r²SCAN optical spectrum in VASP, 4 runs (99 to 102 atoms): 750 to 967 s each on 16 vCPUs (AMD EPYC)."]}